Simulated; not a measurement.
{"formula": "LaY2P", "space_group": "R-3m", "property": "optical response and colour of a metal", "method": {"name": "r²SCAN+rVV10", "program": "dft", "known_error": "In our tests on 21 metals, its reflectance near 633 nm missed the measured one by 4 percentage points in the median, but by 19 to 28 in copper, TiN and AuAl₂, and in an earlier test by 38 in VN."}, "notes": ["The spectrum is that of independent particles, without local fields or spin–orbit coupling. The free electrons' damping isn't calculated, but taken as 0.1 eV. The transitions between bands are smeared by 0.1 eV, and their lifetimes, which would smooth peaks and dips, are left out.", "A reflectance is a flat surface's at normal incidence, and the colour is that of its mirror reflection in daylight. They and ε are means over polarisations. The film is free-standing and has that mean ε, and the sunlight is AM1.5G. The sphere is far smaller than the wavelength, and a value for a range is a mean over photon energy.", "These are the figures of the magnetic order that is given, and can change much with that order. The plasma energy and colour can be far off if the moments are false. r²SCAN+rVV10 misplaces the f levels of La, so the transitions from or to them are unreliable.", "The lowest plasmon is taken as the first energy at which ε₁ rises through zero with an ε₂ under 2, or under 5 if that zero is sharp. The strongest peak of energy loss can lie far higher. Over 8 eV ε₁ often grazes zero, so the plasmon can be many eV wide, and another zero could have counted. Its energy hasn't been tested against measurement.", "The remaining notes are on the crystal's structure and ground state.", "r²SCAN+rVV10 can give a metal moments that are too large, or that the real one lacks, and can choose the wrong order."], "structure": {"cell": {"a": 3.845, "c": 28.985}, "sites": [["La", "3a", 0, 0, 0], ["Y", "6c", 0, 0, 0.2224], ["P", "3b", 0, 0, 0.5]], "relaxed_in": "r²SCAN+rVV10", "starting_structure": "a calculated one from the Alexandria database"}, "values": {"unscreened_plasma_energy_of_free_electrons_eV": 2.04, "least_unscreened_plasma_energy_over_polarisations_eV": 1.44, "polarisation_of_plasmon_and_onset": "across c", "lowest_plasmon_eV": 12.61, "interband_onset_eV": null, "reflectance_percent": {"450 nm": 41, "550 nm": 41, "633 nm": 47, "650 nm": 50}, "permittivity_at_633_nm": {"ε1": -2.4, "ε2": 9.6}, "interband_ε2": {"0.5 eV": 56, "0.75 eV": 40, "1 eV": 31, "1.25 eV": 20, "1.5 eV": 16, "2 eV": 9.2, "3 eV": 7.3, "5 eV": 4.7}, "plasmonic_quality_−ε1/ε2_at_633_nm": 0.25, "colour_CIELAB": {"L*": 71, "a*": 4, "b*": 1, "C*": 4}, "sunlight_absorbed_by_an_opaque_piece_percent": 48, "daylight_through_a_10_nm_film_percent": 42, "width_of_hyperbolic_range_eV": 0.0, "absorption_of_a_small_sphere_in_water_um2_per_um3": {"400 to 700 nm": 26, "700 to 1350 nm": 7.9}, "mean_interband_ε2_from_800_to_2500_nm": 30}, "ground_state": {"method": "r²SCAN+rVV10", "program": "dft", "energy_above_hull_meV_per_atom": 110, "magnetic_order": "antiferromagnetic"}, "notes_on_the_results": {"notes": ["The free electrons' plasma energy is 2.04 eV (2.3 across c and 1.4 along c). The plasmon is given for light polarised across c, where the crystal conducts best. That polarisation's ε₁ first rises through zero at 2.19 eV, but with an ε₂ of 9.5 that is too damped to count as a plasmon. The lowest zero that is sharp, or has little loss, is the plasmon at 12.61 eV.", "For light polarised across c, the ε₂ of the transitions between bands is already over 1 at 0.3 eV, the lowest energy that is looked at, so no onset is given. A clear window, in which it stays under 1 just above the plasmon, is looked for only where the plasmon lies under 5 eV.", "At 633 nm, depending on the polarisation, it reflects 49% across c and 45% along c, a contrast of 4 points.", "The absorption of a small sphere of it in water has no strong, clear peak between 0.5 and 5 eV, but rises to 87 μm² per μm³ by 5 eV. The sphere's plasmon needs ε₁ near −3.5 and a small ε₂.", "From 4.00 eV to 5.60 eV, ε₁ is negative for one polarisation and positive for another, and that is the widest of several such stretches. But to count as hyperbolic it has to be larger in size than ε₂ in both, and no such range is 0.05 eV wide. Within that stretch it comes nearest at 5.20 eV, where ε is −1.3 + 4.1i across c and 1.3 + 5.4i along c."]}, "run_times": {"this_property": ["r²SCAN+rVV10 single point with independent-particle optics (8 atoms, 1,323 k-points, 150 bands, k·p interpolation between the k-points, spin-polarised): 2.4 min on 16 vCPUs (Intel Xeon)."]}}